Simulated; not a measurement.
{"formula": "Cr2Mo3O12", "space_group": "Pbcn", "property": "refractive index and optical absorption", "method": {"name": "r²SCAN+U by independent particles, moved to HSE06's gap, without excitons, local fields, phonons or spin–orbit coupling", "program": "dft", "known_error": "We have no test on magnets, and in our tests on 54 other crystals with direct gaps over 1.2 eV, it missed the refractive index measured below the gap by 3% on average."}, "notes": ["In a magnet one shift for all transitions is crude, and those within an ion's own shell, which colour many such crystals, are missing.", "The onsets share the error of HSE06's gap. In our tests on 44 magnetic insulators of 3d metals, HSE06 missed the measured gap, mostly an edge of absorption, by 0.7 eV on average, and was usually too wide.", "Coordinates of k are in the reciprocal axes of the conventional cell.", "The remaining notes are on the crystal's structure and ground state.", "In our tests on oxides, the gap in r²SCAN with a U missed measured ones by 0.5 eV on average, and was about as often too wide as too narrow.", "r²SCAN+U can choose the wrong magnetic order, or give one to a crystal that really has none."], "values": {"refractive_index_at_long_wavelengths": 1.99, "electronic_permittivity": 3.96, "refractive_index_at_589_nm": 2.05, "refractive_index_at_589_nm_by_polarisation": {"along a": 2.04, "along b": 2.06, "along c": 2.05}, "birefringence_at_long_wavelengths": 0.017, "birefringence_at_589_nm": 0.019, "abbe_number": 22, "onset_of_direct_absorption_at_1_per_μm_eV": 4.21, "onset_above_band_gap_eV": 0.03, "onset_of_direct_absorption_at_10_per_μm_eV": 4.46, "direct_absorption_at_589_nm_per_μm": 0, "efficiency_of_an_ideal_solar_cell_0.5_μm_thick_by_direct_absorption_percent": 0.0}, "structure": {"cell": {"a": 12.721, "b": 9.224, "c": 9.3}, "sites": [["Cr", "8d", 0.1192, 0.2501, 0.0367], ["Mo", "4c", 0, 0.5233, 0.25], ["Mo", "8d", 0.1457, 0.1, 0.3779], ["O", "8d", 0.0223, 0.1759, 0.4192], ["O", "8d", 0.0604, 0.3688, 0.8822], ["O", "8d", 0.0969, 0.4112, 0.1719], ["O", "8d", 0.1412, 0.0895, 0.9032], ["O", "8d", 0.1755, 0.1331, 0.1953], ["O", "8d", 0.2411, 0.1771, 0.4917]], "relaxed_in": "r²SCAN+U (U = 1 eV on Cr and 2.7 eV on Mo)", "starting_structure": "a calculated one from the Materials Project"}, "ground_state": {"method": "r²SCAN+U", "program": "dft", "energy_above_hull_meV_per_atom": 0, "magnetic_order": "antiferromagnetic"}, "notes_on_the_results": {"notes": ["Every transition is moved up by 1.24 eV, which makes the least direct gap 4.20 eV, as in HSE06. The band gap in HSE06 is 4.18 eV, and without phonons nothing is absorbed between the two.", "The transition across r²SCAN+U's least direct gap, at a point near k = (0.44, 0.5, 0.33), is weak: its Kane energy 2|p|²/m is 0.06 eV, as a mean over polarisations (0.09 along a, 0.03 along b and 0.07 along c). Several states lie at each end, and the Kane energy is summed over those at one end. The first transition at that point whose mean Kane energy is 1 eV or more lies 1.10 eV higher.", "The polarisations' onsets lie close together: their spread, from where one reaches 1 per μm to where all do, is 0.03 eV.", "Up to 11 eV, the mean ε₂, smoothed, has peaks of 6.7 at 6.3 eV and 3.6 at 9.4 eV."]}, "run_times": {"this_property": ["HSE06 single point with band energies (68 atoms, 4 k-points, bands at 6 k-points, spin-polarised): 3.4 min on 32 vCPUs (AMD EPYC).", "r²SCAN+U single point with independent-particle optics (68 atoms, 36 k-points, 322 empty bands, spin-polarised): 31 min on one H100 GPU.", "r²SCAN+U single point with independent-particle optics (68 atoms, 36 k-points, 1 k-point for the optics, 211 empty bands, spin-polarised): 20 min on 16 vCPUs (Intel Xeon).", "Together these used 7.1 vCPU-hours and 31 min of an H100."]}}